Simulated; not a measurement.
{"material": "amorphous Ge₂₂In₁₄S₅₈Se₆", "nominal_atomic_percent": {"Ge": 22.0, "In": 14.0, "S": 58.0, "Se": 6.0}, "how_its_cells_were_made": "A learned potential (a NEP) cooled 6 melts of about 100 atoms (starting temperature 1200 K) at 0.7 K/ps, under 0.3 GPa, and another, PET-MAD, annealed them. VASP, in r²SCAN+rVV10 without spin, then relaxed each glass's atoms and volume at 0 K. The melts were cooled under a load, which was chosen to bring six trial glasses near their measured densities. So fast a quench leaves more disorder than a real glass has, and the composition may really crystallise or unmix.", "cell": "Number 2 of 6. One cell's values scatter about the glass's.", "atoms_in_the_cell": {"Ge": 22, "In": 14, "S": 58, "Se": 6}, "structure": {"method": "A learned potential's quench, last relaxed in r²SCAN+rVV10 by our DFT code.", "cubic_cell_side_angstrom": 13.763, "positions_angstrom": {"Ge": [[8.15, 9.82, 3.93], [1.6, 6.59, 8.63], [2.85, 6.93, 3.23], [11.23, 2.35, 5.95], [3.4, 10.82, 12.96], [5.05, 8.94, 0.66], [7.89, 3.59, 5.1], [9.61, 13.16, 6.8], [1.6, 0.54, 6.86], [10.99, 11.39, 11.59], [13.56, 5.41, 10.65], [4.2, 8.96, 7.75], [10.64, 10.86, 1.34], [12.82, 12.54, 8.6], [5.06, 3.32, 10.34], [8.52, 2.85, 1.31], [1.96, 11.43, 7.0], [7.47, 1.38, 12.31], [7.27, 10.58, 7.32], [4.28, 0.04, 11.69], [4.92, 4.29, 3.01], [1.54, 13.45, 0.07]], "In": [[4.44, 2.98, 6.06], [9.74, 6.98, 5.07], [13.55, 2.44, 12.93], [11.87, 12.69, 4.57], [12.28, 8.12, 3.19], [8.76, 7.08, 1.57], [6.87, 5.85, 12.08], [11.72, 8.05, 12.22], [10.35, 3.85, 12.23], [1.83, 2.57, 2.28], [8.68, 8.72, 10.16], [13.67, 5.29, 1.15], [6.56, 6.23, 8.06], [13.58, 5.26, 5.62]], "S": [[3.51, 8.59, 12.82], [11.45, 11.74, 6.97], [1.69, 3.79, 0.07], [6.61, 10.82, 5.2], [12.33, 7.43, 5.61], [4.8, 4.41, 8.41], [11.34, 13.1, 10.19], [12.39, 10.94, 2.78], [7.97, 12.56, 8.14], [10.8, 8.66, 0.78], [0.4, 0.27, 12.03], [12.1, 4.0, 7.1], [2.05, 2.62, 6.43], [12.39, 3.5, 10.74], [13.68, 0.8, 8.31], [10.66, 6.07, 2.9], [4.8, 4.52, 12.12], [2.97, 8.19, 9.44], [11.19, 12.39, 13.63], [6.72, 2.0, 6.05], [9.82, 2.92, 4.29], [13.15, 6.91, 9.06], [0.29, 4.19, 3.41], [6.49, 7.49, 10.21], [5.43, 7.69, 6.49], [9.37, 13.03, 4.65], [6.96, 7.93, 13.7], [12.66, 1.27, 4.67], [6.48, 13.31, 11.56], [4.0, 5.62, 1.54], [0.53, 10.84, 8.64], [3.66, 1.61, 10.18], [5.46, 10.58, 8.65], [8.63, 5.0, 13.76], [8.93, 10.61, 11.69], [10.12, 1.38, 7.64], [5.34, 11.13, 0.26], [7.46, 7.69, 3.64], [9.63, 1.4, 12.51], [7.22, 4.27, 2.97], [6.5, 2.15, 0.33], [3.29, 13.1, 7.7], [0.53, 0.52, 1.86], [4.75, 5.18, 4.97], [1.56, 11.25, 0.36], [0.56, 7.62, 1.85], [3.3, 11.93, 11.0], [11.82, 3.57, 0.57], [3.66, 0.5, 0.01], [8.78, 8.99, 7.71], [12.66, 10.04, 11.23], [13.66, 6.57, 12.56], [7.23, 2.45, 10.18], [2.92, 9.72, 6.08], [8.48, 5.28, 6.56], [10.09, 6.82, 10.93], [10.12, 9.46, 4.78], [1.84, 4.85, 10.04]], "Se": [[4.2, 8.96, 2.83], [8.43, 4.33, 10.24], [1.07, 12.64, 5.16], [2.1, 6.14, 6.44], [8.36, 11.14, 1.94], [4.2, 2.04, 3.15]]}}, "density": {"method": "The volume that VASP's r²SCAN+rVV10 gave after the learned potential's quench.", "known_error": "It was about 4% under the measured density in 32 chalcogenide glasses and films.", "g_per_cm3": 3.53}, "thermal_conductivity": {"method": "Calculated by the harmonic theory of Allen and Feldman, in r²SCAN+rVV10 without spin, by our plane-wave PAW DFT code. That relaxed the cell's atoms again at its volume, to 0.003 eV/Å, and found its force constants by perturbation theory, at 300 eV and Γ. They were interpolated to 4×4×4 wavevectors, with the long-ranged forces of the Born charges. A mode's diffusivity sums its couplings to the others by the heat flux, and we gave that sum's delta function a Gaussian's standard deviation of 0.59 meV, which is four spacings of the lower half of the modes. The modes have Bose–Einstein statistics, and the structure is frozen at every temperature. Anharmonicity, the long free paths of sound waves, any electrons' heat and a film's interfaces are left out.", "known_error": "It usually reads low, and it failed its check on changes. For about 35 chalcogenide glasses and films at room temperature, it gave a median of about 0.75 of the measured value, and 0.6 to 1.15 for eight in ten. Most bulk selenides read about 0.7, as did Ge₂Sb₂Te₅, the best-measured film, while one laboratory's films and two Te-rich glasses mostly read high. It followed the changes among bulk Ge–Ga–Se glasses, but among like tellurides it did worse than assuming none. Other temperatures are unchecked, and many such glasses soften or crystallise below 600 K.", "at_300_k_w_per_m_k": 0.214, "along_x_y_and_z_at_300_k_w_per_m_k": [0.227, 0.209, 0.206], "by_temperature_w_per_m_k": {"100 K": 0.172, "150 K": 0.193, "200 K": 0.204, "250 K": 0.21, "300 K": 0.214, "400 K": 0.218, "500 K": 0.22, "600 K": 0.222}}, "dielectric_response": {"method": "Perturbation theory in r²SCAN+rVV10 by our DFT code, on one shifted k-point, with the ions' part from the harmonic modes at Γ. One soft mode can dominate that part in a cell.", "known_error": "These weren't checked against measurements, and defect levels in a quenched cell's gap can inflate them. In 99 chalcogenide cells the electronic constant was a median 6% above that of a method in VASP, and the static one 9%.", "electronic_dielectric_constant": 5.49, "static_dielectric_constant": 11.2, "mean_born_charges_e": {"Ge": 2.66, "In": 2.96, "S": -1.6, "Se": -1.2}}, "run_times": ["r²SCAN+rVV10 relaxation, perturbation theory with a field and Allen–Feldman sums in our DFT code (100 atoms): 632 s on 16 vCPUs (AMD EPYC)."]}